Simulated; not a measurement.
{"formula": "ZnIn2CrO6", "space_group": "P1", "property": "electric field gradients and quadrupole couplings", "method": {"name": "r²SCAN+U (U = 1 eV on Cr)", "program": "dft", "known_error": "In our tests on 74 crystals, none a known magnet or with a U, 83 quadrupole couplings lay typically 10% from the measured ones, but small ones can be far off, and in four salts with nearly degenerate d orbitals Fe's Mössbauer splittings were mostly 1.6 to 3 times too large."}, "notes": ["The gradients are for atoms at rest. Vzz is the tensor's principal value of largest size. A coupling is the size of eQVzz/h, for the isotope's tabulated quadrupole moment Q (Stone, IAEA, INDC(NDS)-0833, 2021). A site's number counts its element's sites in the structure's order.", "Spin–orbit coupling is left out, which can move the gradients at and beside In. In our tests it moved some heavy elements' by next to nothing, and Bi's in Bi₂Se₃ by over half.", "The gradients are those of the magnetic state, whose order, uneven filling of the orbitals or slight distortion can give a site a gradient or an asymmetry that the structure's symmetry forbids. Where it makes a site's atoms differ, the largest is given. An NQR line leaves out the hyperfine field of that order, which would split it.", "The remaining notes are on the crystal's structure and ground state.", "r²SCAN+U can choose the wrong magnetic order, or give one to a crystal that really has none."], "caution": "Some of these results are doubtful; see the notes after them.", "structure": {"cell": {"a": 5.222, "b": 5.298, "c": 5.549, "alpha": 117.96, "beta": 90.87, "gamma": 119.04}, "sites": [["Zn", "1a", 0, 0, 0], ["In", "1a", 0.2329, 0.4644, 0.6732], ["In", "1a", 0.7437, 0.4678, 0.185], ["Cr", "1a", 0.5258, 0.0393, 0.549], ["O", "1a", 0.1799, 0.9579, 0.3493], ["O", "1a", 0.3216, 0.9576, 0.8336], ["O", "1a", 0.4456, 0.6095, 0.37], ["O", "1a", 0.6406, 0.5238, 0.8294], ["O", "1a", 0.803, 0.2002, 0.3424], ["O", "1a", 0.9044, 0.2229, 0.8379]], "relaxed_in": "r²SCAN+U (U = 1 eV on Cr)", "starting_structure": "a calculated one from the Alexandria database"}, "values": {"sites": {"Zn": {"Vzz_1e21_V_per_m2": 4.87, "asymmetry": 0.22, "isotope": "67Zn", "quadrupole_coupling_size_MHz": 14.4, "highest_NQR_line_MHz": 4.27}, "In1": {"Vzz_1e21_V_per_m2": 8.54, "asymmetry": 0.33, "Vzz_axis": "at 63° to its shortest bond (to O)", "isotope": "115In", "quadrupole_coupling_size_MHz": 159, "highest_NQR_line_MHz": 26.3}, "In2": {"Vzz_1e21_V_per_m2": -5.22, "asymmetry": 0.94, "Vzz_axis": "at 18° to its shortest bond (to O)", "isotope": "115In", "quadrupole_coupling_size_MHz": 97.5, "highest_NQR_line_MHz": 15.0}, "Cr": {"Vzz_1e21_V_per_m2": -7.41, "asymmetry": 0.52, "isotope": "53Cr", "quadrupole_coupling_size_MHz": 26.9, "highest_NQR_line_MHz": 14.0}, "O1": {"Vzz_1e21_V_per_m2": -5.2, "asymmetry": 0.84, "isotope": "17O", "quadrupole_coupling_size_MHz": 3.22, "highest_NQR_line_MHz": 0.873}, "O2": {"Vzz_1e21_V_per_m2": -4.78, "asymmetry": 0.48, "isotope": "17O", "quadrupole_coupling_size_MHz": 2.96, "highest_NQR_line_MHz": 0.852}, "O3": {"Vzz_1e21_V_per_m2": -3.11, "asymmetry": 0.96, "isotope": "17O", "quadrupole_coupling_size_MHz": 1.92, "highest_NQR_line_MHz": 0.512}, "O4": {"Vzz_1e21_V_per_m2": -4.36, "asymmetry": 0.3, "isotope": "17O", "quadrupole_coupling_size_MHz": 2.7, "highest_NQR_line_MHz": 0.796}, "O5": {"Vzz_1e21_V_per_m2": -4.35, "asymmetry": 0.75, "isotope": "17O", "quadrupole_coupling_size_MHz": 2.69, "highest_NQR_line_MHz": 0.742}, "O6": {"Vzz_1e21_V_per_m2": -4.13, "asymmetry": 0.54, "isotope": "17O", "quadrupole_coupling_size_MHz": 2.56, "highest_NQR_line_MHz": 0.73}}}, "ground_state": {"method": "r²SCAN+U", "program": "dft", "energy_above_hull_meV_per_atom": 93, "magnetic_order": "ferromagnetic"}, "notes_on_the_results": {"notes": ["By Löwdin's projections, In1's p orbital along the axis of Vzz holds 0.39 electrons, and the two across it 0.41 each on average; In2's p orbital along the axis of Vzz holds 0.42 electrons, and the two across it 0.40 each on average. These counts move charge from anions to cations, so they compare only between sites with like neighbours, and to about 0.03 electron. In our tests an imbalance of under 0.2 electron followed the gradient poorly.", "Where the asymmetry is near 1, Vzz's sign and axis say little.", "The remaining notes are on the crystal's structure and ground state.", "The electrons with a U may settle in several states, and this is the lowest that a search found in this cell.", "In our tests on oxides of tetravalent or pentavalent Cr, so narrow a gap in r²SCAN with a U was typically a quarter of HSE06's. So it may be several times too narrow, though the only one that we could set against measurement was too wide."]}, "run_times": {"this_property": ["r²SCAN+U single point with electric field gradients (10 atoms, 384 k-points, spin-polarised): 38 s on 16 vCPUs (AMD EPYC).", "r²SCAN+U single point (10 atoms, 384 k-points, spin-polarised): 46 s on 16 vCPUs (AMD EPYC).", "Together these used 22 vCPU-minutes."]}}